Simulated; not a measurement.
{"formula": "Hf2PN", "space_group": "P6_3/mmc", "property": "Bader charges", "method": {"name": "r²SCAN, with Bader's analysis of the density", "program": "our DFT code", "known_error": "In our tests on over 100 crystals, our DFT code's and VASP's mean charges of an element differed by 0.01 e in the median, and by about 0.3 e at most, in perchlorates, where our DFT code's match a calculation with all the electrons."}, "notes": ["A Bader charge is not an oxidation state: in a salt it's usually smaller, and in an alloy it also counts how the atoms share the space.", "Our own script averages the atoms' charges, and gives any maximum of the density on a bond between two like atoms of a non-metal or metalloid to those atoms.", "Electrons between the atoms, as in an electride, count as an atom's unless the density has a maximum there.", "The values leave out spin–orbit coupling."], "structure": {"cell": {"a": 3.372, "c": 11.826}, "sites": [["Hf", "4f", "1/3", "2/3", 0.6024], ["P", "2c", "1/3", "2/3", 0.25], ["N", "2a", 0, 0, 0]], "relaxed_in": "r²SCAN", "starting_structure": "a calculated one from the Open Quantum Materials Database"}, "values": {"mean_charges_e": {"Hf": 1.83, "P": -1.67, "N": -1.99}, "mean_basin_volumes_Å3": {"Hf": 12.3, "P": 20.9, "N": 12.7}}, "ground_state": {"method": "r²SCAN", "program": "our DFT code", "energy_above_hull_meV_per_atom": 109, "magnetic_order": "none"}, "run_times": {"this_property": ["Our DFT code, r²SCAN single point with Bader charges (8 atoms, 1,125 k-points): 36 s on 4 vCPUs (Intel Xeon)."]}}